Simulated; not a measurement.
{"formula": "FeNiPt2", "space_group": "P4/mmm", "property": "magnetic ground state among collinear orders", "method": {"name": "r²SCAN", "program": "dft", "known_error": "On metals of V to Ni other than oxides and halides in our tests, it told rightly whether a magnet has a net moment or is an antiferromagnet in 82 of 96, made strong magnets' net moments 14% too large on average, and gave moments to 13 of 22 that have no magnetic order."}, "notes": ["The moments are spins alone, and a site's is that within a sphere whose radius is about 0.4 of its atom's shortest bond.", "The values with spin–orbit coupling rest on a further run, with no atom moved and the spins started along c. All the others leave it out.", "Moments that are too large can reverse the polarisation's sign, as they do in iron.", "In our tests r²SCAN made most magnetic metals' net moments too large, a few by over half. A weak moment can be several times too large, and even a large one may not be real."], "caution": "Some of these results are doubtful; see the notes after them.", "values": {"magnetic_order": "ferromagnetic", "kind_of_order_is_decided_in_this_method": true, "net_moment_μB_per_formula_unit": 5.16, "magnetisation_T": 1.11, "site_moments_μB": {"Fe": 3.48, "Ni": 0.98, "Pt": 0.44}, "spin_polarisation_at_fermi_level_percent": -52, "with_spin_orbit": {"sizes_of_spin_moments_μB": {"Fe": 3.47, "Ni": 0.96, "Pt": 0.43}, "net_spin_moment_μB_per_formula_unit": 5.1}, "without_it_on_the_same_k_points": {"sizes_of_spin_moments_μB": {"Fe": 3.48, "Ni": 0.97, "Pt": 0.44}, "net_spin_moment_μB_per_formula_unit": 5.14}, "list_of_orders": [{"order": "parallel spins", "energy_meV_per_magnetic_atom": 0}, {"order": "spins opposed in half of the Fe–Fe pairs at 3.64 Å and none at 3.85 Å", "energy_meV_per_magnetic_atom": 32}, {"order": "spins opposed in all of the Fe–Fe pairs at 3.64 Å and none at 3.85 Å", "energy_meV_per_magnetic_atom": 36}, {"order": "spins opposed in none of the Fe–Fe pairs at 3.64 Å and all at 3.85 Å", "energy_meV_per_magnetic_atom": 67}]}, "structure": {"cell": {"a": 3.855, "c": 3.641}, "sites": [["Fe", "1a", 0, 0, 0], ["Ni", "1c", 0.5, 0.5, 0], ["Pt", "2e", 0, 0.5, 0.5]], "relaxed_in": "r²SCAN", "starting_structure": "a calculated one from the Materials Project"}, "ground_state": {"method": "r²SCAN", "program": "dft", "energy_above_hull_meV_per_atom": 0}, "notes_on_the_results": {"notes": ["By their coarse meshes of k-points, the list's energies can be several meV off.", "The polarisation is averaged over about 0.1 eV, and is negative since it favours the minority spin.", "This is the lowest state found from nine collinear starts. The list's distances and energies, per Fe or Ni atom, are from rougher runs with fewer k-points, on the structure relaxed from parallel spins. With the two compared states relaxed and with the full k-points, the best other state of short period lies 35 meV per Fe or Ni atom higher. An order that turns over less often, as with two layers up and two down, lies closer to parallel spins, at +32 meV per Fe or Ni atom in the rougher runs, but isn't counted as the best other state. The list leaves out further states, from +114 up."]}}